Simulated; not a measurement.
{"material": "Al(111) on TiO₂(101) (anatase structure)", "family": "metal films on ceramics with which they would react", "design": {"metal": "Al(111)", "substrate": "anatase(101)"}, "interface": "Al(111) on TiO₂(101) (anatase structure)", "metal_structure": "fcc", "model": "A clean film on a clean face, at 0 K. It is strained to a common cell with at least six of its atoms to a layer, and never to a smaller one or a multiple of that, even where the two lattices match, so it usually meets the face at many different sites. The work of adhesion is the work to part them, or twice the metal's surface energy if that is less. The contact angle follows from it by the Young–Dupré equation.", "method": "r²SCAN+rVV10 with PAW at 450 eV, in the DFT code. The learned potential PET-MAD searched for the face's reconstruction and the film's placing, and DFT relaxed the lowest that it found, with the ceramic's lower half held and the film's outer layers rigid. There is no dipole correction. Each material's crystal and surface energy, and an insulator's band edges, were calculated once beforehand, and aren't among this design's timed runs.", "check_against_measurements": {"summary": "This method failed its check. On 45 pairs that would react, changes in the work of adhesion were 1.3 J/m² from those of liquid drops, mostly read at second hand, where 0.45 was allowed and predicting none gives 0.94. Under half of the large changes had the right sign. The drops' works were divided by 0.78, for temperature. A real drop lies on the products of its reaction, while this film lies on the unreacted crystal. The angle was not scored, and the height and any barrier are unchecked.", "properties": {}}, "warnings": ["A barrier below about 1 eV may be no barrier at all, since r²SCAN's Fermi level stops near its own conduction edge, which lies up to 0.8 eV below HSE06's.", "There is no Hubbard U, and no spin unless the metal is a magnet, so electrons that pass to the oxide's cations are poorly described."], "work_of_adhesion_J_per_m2": 1.04, "work_to_part_J_per_m2": 1.04, "work_to_part_before_sides_relax_J_per_m2": 1.71, "work_to_part_by_PET_MAD_J_per_m2": 0.76, "given_back_as_sides_relax_J_per_m2": {"film": 0.12, "ceramic": 0.55}, "contact_angle_degrees": 89, "metal_surface_energy_J_per_m2": 1.03, "ceramic_surface_energy_mean_of_both_faces_J_per_m2": 0.91, "first_layer_above_highest_ceramic_atom_angstrom": 1.97, "first_layer_to_nearest_ceramic_atom": {"Al–O": {"least_angstrom": 1.81, "mean_angstrom": 2.62, "film_atoms": 11, "film_atoms_near_the_least": 4, "near_means_within_angstrom": 0.35}, "Al–Ti": {"least_angstrom": 3.07, "mean_angstrom": 3.34, "film_atoms": 11, "film_atoms_near_the_least": 7, "near_means_within_angstrom": 0.35}}, "in_the_top_angstrom_of_a_cell_of_the_bare_face": "2 O and 1 Ti", "area_angstrom2": 77.4, "film_principal_strains": [0.0373, -0.0159], "angle_as_laid_between_film_shortest_in_plane_bond_and_face_shortest_repeat_degrees": 18.7, "k_mesh": [4, 3, 1], "electron_barrier_with_HSE06_edges_eV": 0.06, "ceramic_HSE06_gap_on_its_mesh_eV": 3.67, "barrier_range_over_the_middle_atoms_eV": 0.29, "barrier_definition": "The bulk's HSE06 conduction edge, lined up on the electrostatic potential at the slab's middle atoms, less the slab's r²SCAN+rVV10 Fermi level. The range is the span of those atoms' line-ups. That span is between single sites of a thin, relaxed slab, and isn't the mean's error. In 173 test designs the innermost atoms alone moved the mean by at most about 0.25 eV.", "bulk_HSE06_and_r2SCAN_edges_seconds_on_16_CPUs": 140, "structure_relaxed_by_PET_MAD": {"cell_angstrom": [[-2.611, -7.086, 0.0], [9.616, -3.543, 0.0], [0.0, 0.0, 29.563]], "elements": ["O", "O", "O", "O", "Ti", "Ti", "Ti", "Ti", "O", "O", "O", "O", "O", "O", "O", "O", "Ti", "Ti", "Ti", "Ti", "O", "O", "O", "O", "O", "O", "O", "O", "Ti", "Ti", "Ti", "Ti", "O", "O", "O", "O", "O", "O", "O", "O", "Ti", "Ti", "Ti", "Ti", "O", "O", "O", "O", "O", "O", "O", "O", "Ti", "Ti", "Ti", "Ti", "O", "O", "O", "O", "O", "O", "O", "O", "Ti", "Ti", "Ti", "Ti", "O", "O", "O", "O", "Al", "Al", "Al", "Al", "Al", "Al", "Al", "Al", "Al", "Al", "Al", "Al", "Al", "Al", "Al", "Al", "Al", "Al", "Al", "Al", "Al", "Al", "Al", "Al", "Al", "Al", "Al", "Al", "Al", "Al", "Al", "Al", "Al", "Al", "Al", "Al", "Al", "Al", "Al", "Al", "Al", "Al", "Al", "Al"], "positions_angstrom": [[2.854, -5.076, 5.5], [4.159, -1.533, 5.5], [8.315, -5.076, 5.5], [7.01, -8.618, 5.5], [1.344, -4.518, 6.312], [0.039, -8.061, 6.312], [6.805, -4.518, 6.312], [5.5, -8.061, 6.312], [0.202, -6.11, 6.119], [1.507, -2.567, 6.119], [5.663, -6.11, 6.119], [4.357, -9.653, 6.119], [-0.496, -3.84, 6.902], [-1.802, -7.383, 6.902], [4.964, -3.84, 6.902], [3.659, -7.383, 6.902], [-1.495, -5.484, 6.95], [-0.19, -1.941, 6.95], [3.965, -5.484, 6.95], [2.66, -9.027, 6.95], [2.187, -4.829, 7.853], [0.882, -8.372, 7.853], [7.648, -4.829, 7.853], [6.343, -8.372, 7.853], [-1.166, -5.606, 8.957], [0.14, -2.063, 8.957], [4.295, -5.606, 8.957], [2.99, -9.149, 8.957], [2.61, -4.986, 9.723], [3.916, -1.443, 9.723], [8.071, -4.986, 9.723], [6.766, -8.528, 9.723], [1.61, -6.629, 9.87], [2.915, -3.086, 9.87], [7.07, -6.629, 9.87], [8.376, -3.086, 9.87], [0.858, -4.341, 10.414], [2.166, -0.798, 10.437], [6.321, -4.342, 10.42], [5.017, -7.882, 10.435], [-0.164, -5.972, 10.483], [1.134, -2.431, 10.486], [5.297, -5.973, 10.486], [6.601, -2.434, 10.478], [-1.824, -5.344, 11.353], [-0.523, -1.828, 11.369], [3.639, -5.361, 11.345], [2.327, -8.925, 11.351], [0.274, -6.115, 12.458], [1.564, -2.634, 12.454], [5.752, -6.118, 12.484], [4.436, -9.696, 12.447], [-1.49, -5.472, 13.267], [-0.147, -1.947, 13.296], [3.973, -5.507, 13.259], [2.694, -9.036, 13.265], [-1.13, -3.585, 13.473], [-2.455, -7.144, 13.373], [4.36, -3.625, 13.429], [2.982, -7.144, 13.343], [2.284, -4.876, 14.124], [1.012, -8.418, 14.079], [7.748, -4.864, 14.149], [6.458, -8.406, 14.121], [1.195, -6.485, 13.948], [2.545, -2.953, 13.918], [6.644, -6.464, 14.004], [7.988, -2.945, 13.93], [-0.432, -5.96, 14.865], [1.102, -2.23, 14.912], [4.957, -6.032, 14.887], [3.848, -9.377, 14.879], [8.893, -9.582, 16.659], [6.218, -13.842, 17.285], [6.381, -10.766, 17.236], [11.224, -11.145, 17.176], [11.341, -8.31, 17.23], [8.532, -12.507, 16.68], [13.501, -12.727, 16.692], [13.895, -9.804, 16.596], [11.061, -14.001, 17.236], [16.038, -11.521, 17.231], [13.576, -15.565, 17.329], [8.002, -10.953, 19.452], [8.061, -8.088, 19.513], [5.528, -12.227, 19.512], [10.335, -12.529, 19.455], [10.422, -9.668, 19.442], [7.912, -13.825, 19.46], [12.732, -14.119, 19.501], [12.847, -11.27, 19.435], [10.295, -15.478, 19.474], [15.188, -12.869, 19.47], [15.252, -9.972, 19.453], [7.155, -12.363, 21.759], [7.23, -9.464, 21.759], [7.305, -6.566, 21.759], [9.54, -13.973, 21.759], [9.615, -11.075, 21.759], [9.69, -8.176, 21.759], [11.926, -15.584, 21.759], [12.001, -12.685, 21.759], [12.076, -9.786, 21.759], [14.386, -14.295, 21.759], [14.461, -11.397, 21.759], [8.845, -9.572, 24.062], [6.31, -13.759, 24.062], [6.385, -10.86, 24.062], [11.23, -11.182, 24.062], [11.306, -8.283, 24.062], [8.77, -12.47, 24.062], [13.616, -12.792, 24.062], [13.691, -9.894, 24.062], [11.156, -14.081, 24.062], [16.076, -11.504, 24.062], [13.541, -15.691, 24.062]]}, "structure_relaxed_by_DFT": {"cell_angstrom": [[-2.611, -7.086, 0.0], [9.616, -3.543, 0.0], [0.0, 0.0, 29.563]], "elements": ["O", "O", "O", "O", "Ti", "Ti", "Ti", "Ti", "O", "O", "O", "O", "O", "O", "O", "O", "Ti", "Ti", "Ti", "Ti", "O", "O", "O", "O", "O", "O", "O", "O", "Ti", "Ti", "Ti", "Ti", "O", "O", "O", "O", "O", "O", "O", "O", "Ti", "Ti", "Ti", "Ti", "O", "O", "O", "O", "O", "O", "O", "O", "Ti", "Ti", "Ti", "Ti", "O", "O", "O", "O", "O", "O", "O", "O", "Ti", "Ti", "Ti", "Ti", "O", "O", "O", "O", "Al", "Al", "Al", "Al", "Al", "Al", "Al", "Al", "Al", "Al", "Al", "Al", "Al", "Al", "Al", "Al", "Al", "Al", "Al", "Al", "Al", "Al", "Al", "Al", "Al", "Al", "Al", "Al", "Al", "Al", "Al", "Al", "Al", "Al", "Al", "Al", "Al", "Al", "Al", "Al", "Al", "Al", "Al", "Al"], "positions_angstrom": [[2.854, -5.076, 5.5], [4.159, -1.533, 5.5], [8.315, -5.076, 5.5], [7.01, -8.618, 5.5], [1.344, -4.518, 6.312], [0.039, -8.061, 6.312], [6.805, -4.518, 6.312], [5.5, -8.061, 6.312], [0.202, -6.11, 6.119], [1.507, -2.567, 6.119], [5.663, -6.11, 6.119], [4.357, -9.653, 6.119], [-0.496, -3.84, 6.902], [-1.802, -7.383, 6.902], [4.964, -3.84, 6.902], [3.659, -7.383, 6.902], [-1.495, -5.484, 6.95], [-0.19, -1.941, 6.95], [3.965, -5.484, 6.95], [2.66, -9.027, 6.95], [2.187, -4.829, 7.853], [0.882, -8.372, 7.853], [7.648, -4.829, 7.853], [6.343, -8.372, 7.853], [-1.166, -5.606, 8.957], [0.14, -2.063, 8.957], [4.295, -5.606, 8.957], [2.99, -9.149, 8.957], [2.61, -4.986, 9.723], [3.916, -1.443, 9.723], [8.071, -4.986, 9.723], [6.766, -8.528, 9.723], [1.61, -6.629, 9.87], [2.915, -3.086, 9.87], [7.07, -6.629, 9.87], [8.376, -3.086, 9.87], [0.855, -4.341, 10.415], [2.164, -0.8, 10.444], [6.321, -4.342, 10.424], [5.014, -7.88, 10.442], [-0.148, -5.981, 10.503], [1.156, -2.444, 10.492], [5.313, -5.976, 10.508], [6.621, -2.439, 10.49], [-1.838, -5.327, 11.346], [-0.537, -1.824, 11.364], [3.622, -5.354, 11.339], [2.312, -8.923, 11.345], [0.244, -6.106, 12.466], [1.54, -2.635, 12.456], [5.722, -6.101, 12.504], [4.413, -9.685, 12.445], [-1.487, -5.464, 13.226], [-0.154, -1.934, 13.233], [3.986, -5.517, 13.22], [2.685, -9.034, 13.218], [-1.145, -3.576, 13.504], [-2.474, -7.131, 13.369], [4.34, -3.626, 13.443], [2.954, -7.135, 13.346], [2.258, -4.869, 14.106], [0.995, -8.423, 14.046], [7.731, -4.85, 14.105], [6.444, -8.403, 14.105], [1.198, -6.493, 13.975], [2.544, -2.965, 13.932], [6.659, -6.474, 14.047], [7.987, -2.944, 13.939], [-0.464, -5.946, 14.844], [1.083, -2.192, 14.878], [4.906, -6.04, 14.883], [3.82, -9.352, 14.841], [8.856, -9.57, 16.624], [6.2, -13.781, 17.012], [6.328, -10.781, 17.004], [11.194, -11.153, 16.943], [11.344, -8.303, 16.95], [8.584, -12.476, 16.618], [13.529, -12.762, 16.643], [13.799, -9.85, 16.561], [11.047, -13.995, 16.995], [16.047, -11.531, 16.974], [13.562, -15.605, 17.039], [8.012, -10.946, 19.155], [8.069, -8.088, 19.206], [5.522, -12.225, 19.244], [10.336, -12.519, 19.206], [10.417, -9.641, 19.165], [7.928, -13.815, 19.16], [12.742, -14.106, 19.203], [12.851, -11.248, 19.14], [10.305, -15.493, 19.181], [15.182, -12.851, 19.214], [15.259, -9.959, 19.161], [7.161, -12.337, 21.453], [7.236, -9.438, 21.453], [7.311, -6.539, 21.453], [9.546, -13.947, 21.453], [9.621, -11.048, 21.453], [9.696, -8.15, 21.453], [11.932, -15.558, 21.453], [12.007, -12.659, 21.453], [12.082, -9.76, 21.453], [14.392, -14.269, 21.453], [14.467, -11.371, 21.453], [8.851, -9.546, 23.756], [6.316, -13.732, 23.756], [6.391, -10.834, 23.756], [11.237, -11.156, 23.756], [11.312, -8.257, 23.756], [8.776, -12.444, 23.756], [13.622, -12.766, 23.756], [13.697, -9.868, 23.756], [11.162, -14.055, 23.756], [16.082, -11.478, 23.756], [13.547, -15.665, 23.756]]}, "notes_on_the_results": {"warnings": ["By PET-MAD's energies of known phases, these two would react, by 0.38 eV an atom. This is their contact before any new phase has grown."]}, "run_times": ["search of a film's placings with PET-MAD (116 atoms): 85 s on 16 vCPUs (AMD EPYC).", "r²SCAN+rVV10 relaxation of a slab, 5 runs (44 to 116 atoms): 27 to 357 s each on 16 vCPUs (AMD EPYC, Intel Xeon).", "r²SCAN+rVV10 levels of a slab (116 atoms): 99 s on 16 vCPUs (Intel Xeon)."]}